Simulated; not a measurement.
{"formula": "MgHfCoPt", "space_group": "F-43m", "property": "optical response and colour of a metal", "method": {"name": "r²SCAN", "program": "dft", "known_error": "In our tests on 21 metals, its reflectance near 633 nm missed the measured one by 4 percentage points in the median, but by 19 to 28 in copper, TiN and AuAl₂, and in an earlier test by 38 in VN."}, "notes": ["The spectrum is that of independent particles, without local fields or spin–orbit coupling. The free electrons' damping isn't calculated, but taken as 0.1 eV. The transitions between bands are smeared by 0.1 eV, and their lifetimes, which would smooth peaks and dips, are left out.", "A reflectance is a flat surface's at normal incidence, and the colour is that of its mirror reflection in daylight. They and ε are means over polarisations. The film is free-standing and has that mean ε, and the sunlight is AM1.5G. The sphere is far smaller than the wavelength, and a value for a range is a mean over photon energy.", "These are the figures of the magnetic order that is given, and can change much with that order. The plasma energy and colour can be far off if the moments are false. Its magnetic order, with its orbitals, has less symmetry than the structure, and so adds to any difference between polarisations. Domains, or warmth, would average that part out.", "The lowest plasmon is taken as the first energy at which ε₁ rises through zero with an ε₂ under 2, or under 5 if that zero is sharp. The strongest peak of energy loss can lie far higher. Over 8 eV ε₁ often grazes zero, so the plasmon can be many eV wide, and another zero could have counted. Its energy hasn't been tested against measurement.", "The remaining notes are on the crystal's structure and ground state.", "r²SCAN puts the magnetic metals Cr, Fe and Co too low in energy beside many of their compounds, so one that has been made can seem unstable, most of all where that element is among its competing phases.", "r²SCAN can give a metal moments that are too large, or that the real one lacks, and can choose the wrong order."], "values": {"unscreened_plasma_energy_of_free_electrons_eV": 4.05, "lowest_plasmon_eV": 14.21, "interband_onset_eV": null, "reflectance_percent": {"450 nm": 46, "550 nm": 50, "633 nm": 48, "650 nm": 49}, "permittivity_at_633_nm": {"ε1": 5.1, "ε2": 18}, "interband_ε2": {"0.5 eV": 58, "0.75 eV": 19, "1 eV": 14, "1.25 eV": 14, "1.5 eV": 19, "2 eV": 18, "3 eV": 12, "5 eV": 7.6}, "colour_CIELAB": {"L*": 76, "a*": -4, "b*": 4, "C*": 5}, "sunlight_absorbed_by_an_opaque_piece_percent": 48, "daylight_through_a_10_nm_film_percent": 24, "width_of_hyperbolic_range_eV": null, "absorption_of_a_small_sphere_in_water_um2_per_um3": {"400 to 700 nm": 15, "700 to 1350 nm": 6.5}, "mean_interband_ε2_from_800_to_2500_nm": 21}, "structure": {"cell": {"a": 6.345}, "sites": [["Mg", "4a", 0, 0, 0], ["Hf", "4b", 0.5, 0.5, 0.5], ["Co", "4c", 0.25, 0.25, 0.25], ["Pt", "4d", 0.75, 0.75, 0.75]], "relaxed_in": "r²SCAN", "starting_structure": "a calculated one from the Alexandria database"}, "ground_state": {"method": "r²SCAN", "program": "dft", "energy_above_hull_meV_per_atom": 15, "magnetic_order": "antiferromagnetic"}, "notes_on_the_results": {"notes": ["The mean ε₁ first rises through zero at 1.08 eV, but with an ε₂ of 15 that is too damped to count as a plasmon. The lowest zero that is sharp, or has little loss, is the plasmon at 14.21 eV.", "Up to 8 eV, the mean ε₂ of the transitions between bands has a local peak of 20 at 1.6 eV. It is already over 1 at 0.3 eV, the lowest energy that is looked at, so no onset is given. A clear window, in which it stays under 1 just above the plasmon, is looked for only where the plasmon lies under 5 eV.", "At 633 nm, depending on the polarisation, the reflectance runs from 46 to 49%, a contrast of 3 points.", "The absorption of a small sphere of it in water has no strong, clear peak between 0.5 and 5 eV, but rises to 59 μm² per μm³ by 5 eV. The sphere's plasmon needs ε₁ near −3.5 and a small ε₂.", "From 2.46 eV to 2.88 eV, ε₁ is negative for one polarisation and positive for another, and that is the widest of several such stretches. But to count as hyperbolic it has to be larger in size than ε₂ in both, and no such range is 0.05 eV wide. Within that stretch it comes nearest at 2.60 eV, where ε is −1.1 + 16i along c and 0.92 + 14i along b.", "The order of its spins splits polarisations that the structure makes alike, so its contrast between polarisations and any hyperbolic range may owe something to that order, and aren't given as values."]}, "run_times": {"this_property": ["r²SCAN single point with independent-particle optics (8 atoms, 1,728 k-points, 141 bands, k·p interpolation between the k-points, spin-polarised): 2.5 min on 16 vCPUs (AMD EPYC)."]}}